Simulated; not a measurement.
{"material": "amorphous TiO₂", "defect": "interstitial Zn", "method": "These results are calculated by density functional theory, in the hybrid HSE06 unless a key names another functional. The film is modelled by 6 periodic cells, with no surface, which were chosen from 8 for a low energy and a wide gap. First the learned potential PET-MAD-S 1.6 quenched them from the melt at about 50 K/ps, with springs to keep hot anions from pairing. r²SCAN then aged each by keeping whichever of over 100 local disturbances lowered it, and r²SCAN+rVV10 relaxed it to zero stress. Plain r²SCAN then relaxed its atoms once more. Each site is a random hollow of a cell. The film only relaxes about the defect, and isn't melted or annealed with it, so an impurity that was there during growth may be bonded otherwise. The search can move the defect by a bond or more, and to another place at each charge. Our plane-wave PAW DFT code relaxed each charge at fixed volume and spin, first in r²SCAN (500 eV) from distorted starts and from the neighbouring charges' structures, and then in HSE06 (450 eV) from the best of those, at Γ. Spin–orbit coupling and zero-point motion are left out. Charged cells have Kumagai and Oba's correction, and vertical levels that of Gake et al., both in our own code, with the film's dielectric constants from perturbation theory in r²SCAN, at Γ in one to three of its cells.", "known_error": "In our tests, mostly on vacancies, H and main-group guests in oxides and nitrides, a site's thermodynamic level in HSE06 moved by 0.05 eV in VASP at the same structures (root mean square), by 0.2 in a cell four times as large, and by 0.2 with 60% more starts, which moved a mean of six sites by 0.1. Most hardly moved, and a few by 1 eV or more. Those starts moved HSE06's vertical levels by 0.4 eV, and formation energies in both HSE06 and r²SCAN by 0.2, apart from two sites in Si₃N₄. Where we compared them, HSE06's gaps of such cells lay from about 1.5 eV under measured ones (SiO₂ and AlN) to about 1 over (Nb₂O₅), so whether a level near an edge is in a real film's gap isn't settled.", "check_against_measurements": "In HSE06, eleven vertical levels in amorphous oxides were 0.9 eV from measured absorption, photoemission and detrapping energies (root mean square), which misses our bar of 0.6, though an absorption also has the attraction that these leave out. The error in a change was 1.2 eV, against 2.1 for predicting none. HSE06's thermodynamic levels in two silicate glasses failed against redox potentials in melts: under 80% of pairs were in order, and changes were worse than predicting none. A melt compensates each charge and these cells don't, and the errors follow the defect's charge, by about 1 eV for each unit.", "definitions": "A level is the Fermi level at which two relaxed charges are equal in energy, whatever barrier lies between them. A vertical level keeps the atoms of its first charge, and has no attraction between electron and hole. Each method's edges are its own highest filled and lowest empty levels of the same cell with nothing added. They can be tail states, and they and the film's own traps can lie on the miscoordinated atoms that a fast quench leaves. U is the level at which a charge gains an electron less that at which it loses one. It is given only at sites where every carrier is on or beside the defect, and the spin on the Zn changes in both steps with no bond between anions made or broken, so its mean needn't be the difference of the mean levels. A carrier counts as spread if under about half of it lies in a sphere of 15 atoms' volume. So small a cell can't hold a shallow, hydrogen-like state. A state with no unpaired electron is spin-restricted. Each method has its own state of each charge, which is the lowest that it found, except that one with a spread carrier has to be 0.7 eV lower to count, and one with a carrier trapped elsewhere 0.5 eV. Charges that weren't tried can be lower, as the film itself can trap further carriers. A bond is any contact within 0.45 Å of the covalent radii's sum that no third atom bridges at over 80°. Formation energies have the Fermi level at the method's own valence edge, and exchange atoms with hcp Zn. They leave out what the glass itself gained, where undoing the defect shows a gain. If the Zn held all the change, its formal valence would be the charge. An atom's spin or share is that in its Voronoi cell.", "charges_tried": ["+2", "+1", "0"], "site": "6 of 6", "place_angstrom": [3.0, 3.21, 10.22], "the_host_cells_atoms_by_number_of_bonds_in_r2scan": {"O": {"2": 15, "3": 45, "4": 12}, "Ti": {"5": 8, "6": 23, "7": 5}}, "structure_before_relaxing_made_from_the_r2scan_host": {"lattice_angstrom": [[10.582, -0.169, -0.152], [-0.168, 10.951, 0.12], [-0.153, 0.122, 10.548]], "positions_angstrom": {"O1": [-0.01, 3.15, 8.22], "O2": [9.37, 5.27, 8.88], "O3": [4.66, -0.02, 1.69], "O4": [3.52, 3.83, 6.7], "O5": [1.16, 2.45, 2.52], "O6": [7.96, 3.39, 7.78], "O7": [9.93, 7.89, 6.51], "O8": [0.43, 7.26, 8.75], "O9": [1.83, 9.92, 9.15], "O10": [1.32, 9.81, 6.56], "O11": [4.61, 10.17, 10.16], "O12": [5.74, 5.97, 4.16], "O13": [5.62, 3.78, 8.56], "O14": [8.03, 3.57, 0.27], "O15": [0.67, 0.61, 4.63], "O16": [9.16, 1.46, 3.09], "O17": [7.42, 1.65, 5.21], "O18": [1.47, 5.74, 0.22], "O19": [4.72, 2.76, 0.78], "O20": [10.18, -0.33, 0.87], "O21": [1.76, 2.77, 5.14], "O22": [5.36, 8.09, 8.54], "O23": [0.26, 4.29, 3.61], "O24": [9.64, 9.71, 8.53], "O25": [5.68, 10.99, 4.35], "O26": [4.63, 3.5, 3.89], "O27": [6.1, 4.71, 1.46], "O28": [6.47, 1.17, 0.17], "O29": [2.71, 4.11, 1.88], "O30": [10.23, 8.82, 3.35], "O31": [8.55, 1.42, 9.38], "O32": [7.33, 10.29, 2.22], "O33": [3.77, 10.02, 7.43], "O34": [6.11, 7.77, 0.71], "O35": [7.59, 6.44, 2.45], "O36": [2.42, 8.8, 2.45], "O37": [0.41, 1.0, 9.59], "O38": [1.6, 11.02, 2.26], "O39": [7.51, 7.66, 5.13], "O40": [1.88, 4.78, 8.23], "O41": [8.64, 7.13, 0.03], "O42": [3.81, 5.35, 9.89], "O43": [2.73, 7.62, 7.74], "O44": [9.64, 6.5, 4.27], "O45": [8.19, 5.31, 6.35], "O46": [0.36, 5.3, 6.32], "O47": [4.0, 1.53, 8.75], "O48": [7.36, 9.68, 10.12], "O49": [9.75, 5.23, 1.09], "O50": [1.84, 1.57, 7.21], "O51": [6.51, 9.68, 6.74], "O52": [2.88, 5.04, 4.55], "O53": [3.11, 10.13, 4.9], "O54": [6.7, 5.86, 9.69], "O55": [5.56, 5.92, 6.8], "O56": [6.58, 1.99, 2.82], "O57": [8.51, 10.13, 4.84], "O58": [3.34, 1.38, 3.77], "O59": [4.65, 8.32, 5.73], "O60": [1.79, 7.45, 5.09], "O61": [7.66, 7.31, 7.89], "O62": [5.93, 3.48, 5.94], "O63": [0.57, 8.12, 0.8], "O64": [5.29, 8.68, 2.81], "O65": [2.96, 7.82, 10.3], "O66": [0.15, 3.09, 0.41], "O67": [2.66, 1.29, 0.13], "O68": [7.97, 4.11, 4.16], "O69": [9.87, 2.75, 5.64], "O70": [4.68, 1.25, 6.09], "O71": [1.31, 6.26, 2.64], "O72": [4.0, 6.35, 1.9], "Ti73": [6.78, 5.05, 8.0], "Ti74": [7.83, 5.43, 0.76], "Ti75": [2.17, 0.76, 5.47], "Ti76": [6.95, 7.91, 9.56], "Ti77": [10.16, 6.58, 10.28], "Ti78": [2.37, 7.3, 1.41], "Ti79": [5.65, 1.98, 4.56], "Ti80": [6.58, 2.72, 1.18], "Ti81": [0.74, 4.36, 1.75], "Ti82": [4.63, 4.91, 5.28], "Ti83": [11.09, 9.3, 1.92], "Ti84": [7.84, 5.87, 4.22], "Ti85": [0.95, 1.36, 0.87], "Ti86": [4.27, 4.63, 0.94], "Ti87": [-0.04, 2.32, 4.13], "Ti88": [3.79, 9.01, 8.99], "Ti89": [0.86, 6.01, 4.39], "Ti90": [5.02, 10.27, 5.98], "Ti91": [7.78, 0.33, 3.63], "Ti92": [4.69, 2.73, 7.41], "Ti93": [8.13, 3.26, 5.85], "Ti94": [9.2, 3.14, 9.23], "Ti95": [3.24, 10.59, 3.04], "Ti96": [9.7, 6.07, 7.18], "Ti97": [6.29, 7.83, 6.63], "Ti98": [2.78, 3.29, 3.62], "Ti99": [9.21, 8.47, 4.88], "Ti100": [4.68, 1.02, -0.04], "Ti101": [2.35, 6.23, 9.11], "Ti102": [1.21, 3.59, 6.98], "Ti103": [0.48, 9.05, 8.02], "Ti104": [9.09, -0.21, 9.76], "Ti105": [2.06, 0.79, 8.9], "Ti106": [2.75, 8.54, 6.1], "Ti107": [5.65, 6.99, 2.47], "Ti108": [5.99, 9.63, 1.24], "Zn109": [3.0, 3.21, 10.22]}}, "gap_in_hse06_ev": 4.19, "gap_in_r2scan_ev": 2.93, "levels": [{"charges": "+2/+1", "above_valence_edge_in_hse06_ev": 3.19, "below_conduction_edge_in_hse06_ev": 0.99, "above_valence_edge_in_r2scan_ev": 2.63, "notes_on_hse06": ["Here a carrier lies mainly on the film's atoms beyond the defect's first neighbours at charge +1, in a trap that the film has anyway or that the defect made."]}, {"charges": "+1/0", "above_valence_edge_in_hse06_ev": 3.6, "below_conduction_edge_in_hse06_ev": 0.59, "above_valence_edge_in_r2scan_ev": 3.15, "notes_on_hse06": ["Here a carrier lies mainly on the film's atoms beyond the defect's first neighbours at charge +1 and 0, in a trap that the film has anyway or that the defect made."]}], "states_in_hse06": [{"charge": "+2", "unpaired_electrons": 0, "lowest_of_the_charges_tried_at_fermi_levels": "below 3.19 eV", "formation_energy_in_r2scan_ev": -4.22, "correction_included_in_hse06_ev": 0.55, "bonds_of_the_added_Zn": "O at 1.94, O at 2.04, O at 2.05, O at 2.18 Å", "unpaired_electrons_tried_in_either_method": [0], "starts": {"HSE06": 1, "r²SCAN": 7}, "largest_force_ev_per_angstrom": 0.044, "relaxed_positions_of_atoms_that_moved_over_0.15_angstrom": {"O38": [1.67, 11.03, 2.06], "O42": [3.57, 5.12, 10.01], "O66": [0.31, 3.2, 0.34], "O67": [2.57, 1.67, 0.0], "Ti81": [0.69, 4.45, 1.86], "Ti101": [2.29, 6.36, 9.04], "Ti102": [1.03, 3.59, 6.93], "Zn109": [1.92, 3.69, 9.94]}}, {"charge": "+1", "unpaired_electrons": 1, "carriers": "some trapped elsewhere in the film", "lowest_of_the_charges_tried_at_fermi_levels": "above 3.19 eV and below 3.60 eV", "formation_energy_in_r2scan_ev": -1.58, "correction_included_in_hse06_ev": 0.24, "bonds_of_the_added_Zn": "O at 1.91, O at 1.99, O at 2.06, O at 2.18 Å", "atoms_with_most_spin": [{"atom": "Ti102", "spin": 0.85, "from_the_added_atom_angstrom": 3.0, "bonds": "O at 1.97, O at 2.03, O at 2.07, O at 2.08, O at 2.24, O at 2.24, O at 2.26 Å"}], "other_minima": [{"uncorrected_energy_over_this_in_hse06_ev": 0.39, "unpaired_electrons": 1}], "unpaired_electrons_tried_in_either_method": [1], "starts": {"HSE06": 4, "r²SCAN": 19}, "largest_force_ev_per_angstrom": 0.026, "relaxed_positions_of_atoms_that_moved_over_0.15_angstrom": {"O28": [6.43, 1.27, 0.07], "O37": [0.4, 0.88, 9.68], "O38": [1.7, 11.02, 2.02], "O42": [3.71, 5.29, 10.0], "O50": [1.78, 1.41, 7.18], "O67": [2.53, 1.73, -0.04], "Ti81": [0.69, 4.45, 1.9], "Ti102": [1.23, 3.56, 6.83], "Zn109": [1.62, 3.62, 9.77]}}, {"charge": "0", "unpaired_electrons": 2, "carriers": "some trapped elsewhere in the film", "lowest_of_the_charges_tried_at_fermi_levels": "above 3.60 eV", "formation_energy_in_r2scan_ev": 1.56, "bonds_of_the_added_Zn": "O at 1.90, O at 1.97, O at 2.05, O at 2.17 Å", "atoms_with_most_spin": [{"atom": "Ti102", "spin": 0.85, "from_the_added_atom_angstrom": 2.9, "bonds": "O at 1.96, O at 2.02, O at 2.07, O at 2.07, O at 2.21, O at 2.24, O at 2.36 Å"}, {"atom": "Ti95", "spin": 0.84, "from_the_added_atom_angstrom": 5.8, "bonds": "O at 1.89, O at 1.99, O at 2.07, O at 2.10, O at 2.20, O at 2.29, O at 2.44 Å"}], "other_minima": [{"uncorrected_energy_over_this_in_hse06_ev": 0.6, "unpaired_electrons": 0, "carriers": "on or beside the defect"}], "unpaired_electrons_tried_in_either_method": [0, 2], "starts": {"HSE06": 2, "r²SCAN": 31}, "largest_force_ev_per_angstrom": 0.036, "relaxed_positions_of_atoms_that_moved_over_0.15_angstrom": {"O3": [4.78, 0.06, 1.49], "O28": [6.47, 1.34, 0.0], "O37": [0.45, 0.86, 9.71], "O38": [1.8, 10.98, 2.05], "O42": [3.73, 5.31, 10.04], "O50": [1.75, 1.39, 7.18], "O58": [3.47, 1.42, 3.84], "O64": [5.17, 8.8, 2.73], "O67": [2.57, 1.7, -0.04], "Ti81": [0.69, 4.42, 1.88], "Ti85": [0.98, 1.27, 0.99], "Ti95": [3.55, 10.38, 3.04], "Ti108": [6.02, 9.71, 1.12], "Zn109": [1.61, 3.56, 9.78]}}]}